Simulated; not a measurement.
{"series": "A molecule breaks one of a surface atom's bonds (the etchant: X₂; the proton's relay: none; the surface: Si(100)-(2×1), with one H on each dimer atom; the site: 1; the bond: to *Si (a back bond); the atom's end groups: X₃; the atom's bonds to the solid: 1; the earlier steps: 2 × HX)", "what_changes": "the halogen X", "about": "These values are gathered from the members' own records, and the series may have further members that aren't given here. A pair of members is compared in the methods that have both. The methods disagree on it if two put it in opposite orders, each by more than any stated margin, and it's otherwise too close to tell if one is within that margin. Signs are counted likewise. A percentage is null where the mean size is within the margin. Agreement between methods doesn't show that they're right.", "quantities": [{"quantity": "the reaction energy, in eV", "methods_and_checks": ["Plane-wave PAW DFT on slabs in the DFT code, with no zero-point terms. A learned potential proposed the structures, r²SCAN+rVV10 converged them, and any other method is a single point on those. Where 17 saddles from the same search were set against experiments, mostly for small molecules on silicon and metals, r²SCAN+rVV10's energy from the gas was off by 0.38 eV on average (70% of their mean size), and too low in 16. Against seven measured activation energies of eliminations from silanes, halodisilanes and germanes in the gas, r²SCAN+rVV10 with zero-point terms was off by 0.18 eV on average (8%), and missed our mark on the changes between like reactions (0.28 eV off, or about 100% of their mean size). On those molecules ωB97M-V (7%) and CCSD(T) (5%) met our marks. The highest step of one atom's removal didn't predict the measured activation energies of eight whole etches of Si and SiO₂, and missed our mark. Three of those, all by halogens or their atoms, had a stage for which no path to a stable product was found, and the other five were off by 0.8 eV on average (about 80%). RPBE has no dispersion term, so can put a state that dispersion binds, as it does a large adsorbed molecule, far too high. The methods' agreement is therefore also counted without it."], "members": [{"member": "F", "note": "Its own record lists a doubt. Earlier steps left its group in a pit, and the value includes the relief of any strain there.", "r²SCAN+rVV10": -8.04, "HSE06-D3(BJ)": -7.81, "rev-vdW-DF2": -7.66, "RPBE": -7.91, "ωB97M-V": -8.07}, {"member": "Cl", "note": "Its own record lists a doubt. A search for the etchant's first reaction there has a record of its own. Earlier steps left its group in a pit, and the value includes the relief of any strain there. It's to the lowest product found.", "r²SCAN+rVV10": -3.4, "HSE06-D3(BJ)": -3.06, "rev-vdW-DF2": -3.08, "RPBE": -3.76, "ωB97M-V": -3.26}], "agreement": {"margin": 0.03, "all methods but RPBE": {"on_each_member's_sign": {"agree": 2, "disagree": 0}, "on_each_pair's_order": {"agree": 1, "disagree": 0}}, "all methods": {"on_each_member's_sign": {"agree": 2, "disagree": 0}, "on_each_pair's_order": {"agree": 1, "disagree": 0}}, "HSE06-D3(BJ) against r²SCAN+rVV10": {"on_each_member's_sign": {"agree": 2, "disagree": 0}, "on_each_pair's_order": {"agree": 1, "disagree": 0}, "mean_difference": 0.285, "mean_absolute_difference_as_percent_of_the_mean_size": 5.0, "mean_absolute_difference_in_changes_between_members_as_percent_of_their_mean_size": 2.4}, "rev-vdW-DF2 against r²SCAN+rVV10": {"on_each_member's_sign": {"agree": 2, "disagree": 0}, "on_each_pair's_order": {"agree": 1, "disagree": 0}, "mean_difference": 0.35, "mean_absolute_difference_as_percent_of_the_mean_size": 6.1, "mean_absolute_difference_in_changes_between_members_as_percent_of_their_mean_size": 1.3}, "ωB97M-V against r²SCAN+rVV10": {"on_each_member's_sign": {"agree": 2, "disagree": 0}, "on_each_pair's_order": {"agree": 1, "disagree": 0}, "mean_difference": 0.055, "mean_absolute_difference_as_percent_of_the_mean_size": 1.5, "mean_absolute_difference_in_changes_between_members_as_percent_of_their_mean_size": 3.7}, "RPBE against r²SCAN+rVV10": {"on_each_member's_sign": {"agree": 2, "disagree": 0}, "on_each_pair's_order": {"agree": 1, "disagree": 0}, "mean_difference": -0.115, "mean_absolute_difference_as_percent_of_the_mean_size": 4.3, "mean_absolute_difference_in_changes_between_members_as_percent_of_their_mean_size": 10.6}}}]}